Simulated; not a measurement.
{"formula": "SrZrV2O8", "space_group": "C2/m", "property": "spin–orbit splittings at the band edges", "method": {"name": "r²SCAN with spin–orbit coupling", "program": "dft", "known_error": "In our tests on 11 semiconductors with no atom heavier than tellurium, r²SCAN's split-off energies were typically 5% under the measured ones (in Carrier and Wei, arXiv:cond-mat/0403409), while its gaps are usually too narrow, and its spin splittings have had only one test against measurement (Sakano et al., arXiv:1205.3005)."}, "notes": ["The bands, and so the gap, were made self-consistent with spin–orbit coupling, with no atom moved.", "The crystal has an inversion, which with time reversal keeps every level twofold, so no band's spins are split.", "Coordinates of k are in the reciprocal axes of the conventional cell.", "The remaining notes are on the crystal's structure and ground state.", "In our tests on thirteen oxides of pentavalent V, the gap in r²SCAN was from 13% narrower than the measured one to 30% wider, and more often wider."], "values": {"r²SCAN_gap_without_the_coupling_eV": 3.37, "r²SCAN_gap_with_the_coupling_eV": 3.37, "valence_top_at": "zone-boundary point k = (0, 0, 0.5)", "conduction_bottom_at": "Γ", "valence_spin_splitting_meV": 0, "valence_spin_splitting_coefficient_α_eV_Å": 0, "conduction_spin_splitting_meV": 0, "conduction_spin_splitting_coefficient_α_eV_Å": 0}, "structure": {"cell": {"a": 8.75, "b": 5.747, "c": 7.368, "beta": 91.09}, "sites": [["Sr", "2a", 0, 0, 0], ["Zr", "2c", 0, 0, 0.5], ["V", "4i", 0.3661, 0, 0.7278], ["O", "4i", 0.2318, 0, 0.5587], ["O", "4i", 0.2865, 0, 0.9282], ["O", "8j", 0.025, 0.2457, 0.2911]], "relaxed_in": "r²SCAN", "starting_structure": "a calculated one, made by putting other elements into a structure from the Materials Project or the Crystallography Open Database and relaxing it with the learned potential PET-OMat"}, "ground_state": {"method": "r²SCAN", "program": "dft", "energy_above_hull_meV_per_atom": 4, "magnetic_order": "none"}, "notes_on_the_results": {"notes": ["Without the coupling, neither edge is a threefold level that lies clear of the other bands, so no split-off energy is given."]}, "run_times": {"this_property": ["r²SCAN+SOC single point with band energies (12 atoms, 48 k-points, with a search for the band edges over many further k-points): 11 s on 16 vCPUs (AMD EPYC)."]}}